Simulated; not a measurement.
{"formula": "Ca6InN5", "space_group": "P6_3/mcm", "property": "spin–orbit splittings at the band edges", "method": {"name": "r²SCAN with spin–orbit coupling", "program": "dft", "known_error": "In our tests on 11 semiconductors with no atom heavier than tellurium, r²SCAN's split-off energies were typically 5% under the measured ones (in Carrier and Wei, arXiv:cond-mat/0403409), while its gaps are usually too narrow, and its spin splittings have had only one test against measurement (Sakano et al., arXiv:1205.3005)."}, "notes": ["The bands, and so the gap, were made self-consistent with spin–orbit coupling, with no atom moved.", "The crystal has an inversion, which with time reversal keeps every level twofold, so no band's spins are split."], "structure": {"cell": {"a": 6.464, "c": 12.29}, "sites": [["Ca", "12k", 0.4187, 0, 0.121], ["In", "2a", 0, 0, 0.25], ["N", "4d", "1/3", "2/3", 0], ["N", "6g", 0.6831, 0, 0.25]], "relaxed_in": "r²SCAN", "starting_structure": "a guess, made by putting other elements into another crystal's structure, and relaxing or resizing it with learned potentials"}, "values": {"r²SCAN_gap_without_the_coupling_eV": 0.97, "r²SCAN_gap_with_the_coupling_eV": 0.96, "valence_top_at": "Γ", "conduction_bottom_at": "Γ", "valence_spin_splitting_meV": 0, "valence_spin_splitting_coefficient_α_eV_Å": 0, "conduction_spin_splitting_meV": 0, "conduction_spin_splitting_coefficient_α_eV_Å": 0}, "ground_state": {"method": "r²SCAN", "program": "dft", "energy_above_hull_meV_per_atom": 70, "magnetic_order": "none"}, "notes_on_the_results": {"notes": ["Without the coupling, neither edge is a threefold level that lies clear of the other bands, so no split-off energy is given.", "The remaining notes are on the crystal's structure and ground state.", "At its size, the gap in r²SCAN is typically 20 to 40% too narrow, by our tests, and can be under half the real one."]}, "run_times": {"this_property": ["r²SCAN+SOC single point with band energies (24 atoms, 75 k-points, with a search for the band edges over many further k-points): 23 s on 16 vCPUs (AMD EPYC)."]}}